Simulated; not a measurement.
{"formula": "Li3Fe2(PO4)3", "space_group": "R-3", "property": "relaxed structure and formation energy", "method": {"name": "r²SCAN+U (U = 2.5 eV on Fe)", "program": "dft", "known_error": "On oxides and halides with a U in our tests, it missed measured formation enthalpies by 0.03 eV per atom and volumes by 1% on average. Its competing phases and elements may have used one too. Put on one zero, their energies agreed within 0.13 meV per atom in nine of ten, but about one magnetic run in fifty ended in another state."}, "notes": ["The hull is built from a list of measured and predicted phases of these elements, in the same method. Most of those were relaxed by a learned potential and then loosely by DFT, which in a few left the potential's cell as it was.", "The energies of the metals with a U, and of O₂, F₂ and Cl₂, each have a shift that is fitted to measured formation enthalpies.", "A label such as Fe1 counts that element's sites, in the structure's order.", "The formation energy is relative to bcc Li, Fe's fitted energy, black P (measured enthalpies usually start from red P or else from white P, which lies higher) and O₂'s fitted energy.", "A real form can lie above another if it is made at high pressure or temperature. DFT can also misrank two forms, as r²SCAN puts rutile above anatase, and hcp Co above bcc.", "In our tests on oxides, the gap in r²SCAN with a U missed measured ones by 0.5 eV on average, and was about as often too wide as too narrow.", "r²SCAN+U can choose the wrong magnetic order, or give one to a crystal that really has none."], "structure": {"cell": {"a": 8.336, "c": 22.517}, "sites": [["Li", "18f", 0.0206, 0.3825, 0.2147], ["Fe", "6c", 0, 0, 0.151], ["Fe", "6c", 0, 0, 0.3537], ["P", "18f", -0.0004, 0.7086, 0.25], ["O", "18f", 0.0031, 0.1981, 0.6932], ["O", "18f", 0.0506, 0.8362, 0.5882], ["O", "18f", 0.0927, 0.8545, 0.1986], ["O", "18f", 0.0973, 0.8655, 0.8974]], "relaxed_in": "r²SCAN+U (U = 2.5 eV on Fe)", "before_relaxation": {"source": "a measured one from the Crystallography Open Database", "space_group": "R-3", "cell": {"a": 8.316, "c": 22.459}, "sites": [["Li", "18f", 0.0077, 0.3573, 0.2152], ["Fe", "6c", 0, 0, 0.1528], ["Fe", "6c", 0, 0, 0.3539], ["P", "18f", 0.0019, 0.7096, 0.2487], ["O", "18f", 0.0096, 0.2011, 0.6919], ["O", "18f", 0.0457, 0.8327, 0.5889], ["O", "18f", 0.0874, 0.853, 0.199], ["O", "18f", 0.0899, 0.866, 0.9008]]}}, "values": {"formation_energy_eV_per_atom": -2.385, "energy_above_hull_meV_per_atom": 6, "band_gap_eV": 2.62, "gap_is_direct": false, "least_direct_gap_eV": 2.75, "density_g_per_cm3": 3.07, "volume_Å3_per_atom": 11.29, "magnetic_order": "ferrimagnetic", "kind_of_order_is_decided_in_this_method": true, "net_moment_μB_per_formula_unit": 0.0, "dimensions_of_bonding": 3, "is_polar": false, "nearest_neighbours_Å": {"P–O": 1.5, "Li–O": 1.92, "Fe–O": 1.95}, "neighbours": {"Li": "4 O at 1.92 to 2.16 Å [LiO₄, with angles of 83 to 128°; 1 more O at 2.82 Å]", "Fe1 and Fe2": "6 O at 1.95 to 2.08 Å [FeO₆ octahedron, angles 84 to 99°]", "P": "4 O (1 at 1.50, 2 at 1.54 and 1 at 1.57 Å)", "O1": "1 P at 1.50 Å and 1 Fe at 1.95 Å (P–O–Fe 154°)", "O2 and O4": "1 P at 1.54 Å, 1 Li at 1.92 to 1.94 Å and 1 Fe at 2.00 to 2.08 Å", "O3": "1 P at 1.57 Å, 2 Li at 1.98 and 2.16 Å and 1 Fe at 2.04 Å"}, "shortest_distances_of_other_pairs_Å": {"Li–Fe": 2.86, "Li–Li": 3.3}, "lowest_mixture_of_other_formulas": [{"formula": "LiFeP2O7", "space_group": "P2_1", "share_of_atoms": 0.66, "formation_energy_eV_per_atom": -2.387, "structure_is_from": "the Materials Project"}, {"formula": "Li3PO4", "space_group": "Pmn2_1", "share_of_atoms": 0.24, "formation_energy_eV_per_atom": -2.662, "structure_is_from": "the Materials Project"}, {"formula": "Fe2O3", "space_group": "R-3c", "share_of_atoms": 0.1, "formation_energy_eV_per_atom": -1.703, "structure_is_from": "the Materials Project"}], "energy_above_that_mixture_meV_per_atom": 0}, "measured": ["Measured at an unlisted temperature: a = 8.316 Å and c = 22.459 Å (Masquelier et al., Chemistry of Materials 12, 525, 2000; COD 4002254). The relaxed volume is 0.7% larger. In the measured cell, the relaxed fractional coordinates put every atom within 0.19 Å of its measured place.", "Measured: volume 11.19 Å³/atom (diffraction).", "Measured: volume 11.21 Å³/atom (diffraction)."], "notes_on_the_results": {"notes": ["DFT reaches this structure both by itself and after a learned potential has taken the relaxation's first steps. No distortion of lower symmetry was looked for, except any that an order of spins or orbitals brings, so the crystal may be unstable against one.", "Through its 4 O, Li shares an edge with 1 Fe, and corners with 2 Li (Li–O–Li 106°), 2 Fe and 4 P. Through its 6 O, Fe1 shares edges with 3 Li, and corners with 3 Li and 6 P. Through its 6 O, Fe2 shares corners with 3 Li and 6 P. Through its 4 O, P shares corners with 4 Li and 4 Fe.", "The crystal lies 6 meV per atom above another structure of this formula, one from the Materials Project in space group P2_1/c. That structure has a formation energy of −2.391 eV per atom and 11.1 Å³ per atom, and is listed with 80 atoms in its primitive cell. On its own mesh of k-points, that structure's gap is 2.9 eV in r²SCAN+U (a full calculation may find another magnetic order, and a gap that differs by about 1 eV). The Materials Project or the COD lists a sample in that space group.", "The relaxed crystal is itself among the listed phases, one from the Materials Project, and the Materials Project or the COD lists a sample in its space group.", "Its opposed Fe moments are equal, as in an antiferromagnet, and it counts as ferrimagnetic only because no symmetry relates their sites.", "Occupations of the d shells' natural orbitals, out of 1 for each spin, with U = 2.5 eV on Fe: Fe1, majority 1.00 × 3, 0.99 × 2 and minority 0.23 × 2, 0.09, 0.08 × 2; Fe2, majority 0.99 × 5 and minority 0.21 × 2, 0.09 × 2, 0.08.", "The band gap runs from the top of the valence bands at a point near k = (0.01, 0.32, 1.35) in the spin of the positive moments to the bottom of the conduction bands at a point near k = (0.33, 0.33, 0.43) in the other. At their nearest, the two edges' k-points lie 0.30 Å⁻¹ apart. The least direct gap within one spin lies at the zone-boundary point k = (0.5, 0, 0.5). Here k is in the reciprocal axes of the conventional cell."]}, "run_times": {"relaxation_and_ground_state": ["The learned potential PET-OMat, first guess at the structure, which DFT may not use (40 atoms): 12 s on 4 vCPUs (AMD EPYC).", "r²SCAN+U single point, 25 runs (spin-polarised): from 9 s (40 atoms, 25 k-points) to 46 s (40 atoms, 98 k-points) on 16 vCPUs (AMD EPYC), summing to 8.8 min.", "r²SCAN+U relaxation, 2 runs (40 atoms, spin-polarised): 15 s (25 k-points, 5 steps) and 26 s (16 k-points, 6 steps) on 16 vCPUs (AMD EPYC).", "r²SCAN+U single point (40 atoms, 25 k-points, light settings): 26 s on 4 vCPUs (AMD EPYC).", "r²SCAN+U single point with band energies, 3 runs (40 atoms, 98 k-points, spin-polarised): from 18 s (bands at 15 k-points) to 47 s (bands at 47 k-points) on 16 vCPUs (AMD EPYC), summing to 1.7 min.", "Together these used 3.0 vCPU-hours."]}}